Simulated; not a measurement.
{"material": "Ni(111) on SrF₂(110) (fluorite structure)", "family": "metal films on oxides and halides", "design": {"metal": "Ni(111)", "substrate": "SrF2(110)"}, "interface": "Ni(111) on SrF₂(110) (fluorite structure)", "metal_structure": "fcc", "model": "A clean film on a clean face, at 0 K. It is strained to a common cell with at least six of its atoms to a layer, and never to a smaller one or a multiple of that, even where the two lattices match, so it usually meets the face at many different sites. The work of adhesion is the work to part them, or twice the metal's surface energy if that is less. The contact angle follows from it by the Young–Dupré equation.", "method": "r²SCAN+rVV10 with PAW at 450 eV, in the DFT code. The learned potential PET-MAD searched for the face's reconstruction and the film's placing, and DFT relaxed the lowest that it found, with the ceramic's lower half held and the film's outer layers rigid. There is no dipole correction. Each material's crystal and surface energy, and an insulator's band edges, were calculated once beforehand, and aren't among this design's timed runs.", "check_against_measurements": {"summary": "The work of adhesion was compared with published wetting, mostly read at second hand (Harding 1970, Ogino 1973, Li 1992, Gladkikh 2015, and others). Nearly all is of liquid drops, whose works were divided by 0.78, the median ratio of the liquids' measured tensions to the calculated surface energies. On 46 pairs, changes were 0.73 J/m² off, against 0.84 for predicting none, but changes of substrate alone were no better than predicting none, and Fe, Co and Ni on silica came out about 1 J/m² too low. So the least change is supported only for a change of metal. A single contact angle, fitted to all pairs, does better, at 0.60. Pairs that reacted in the laboratory were left out, though some are allowed here, such as Ti on MgO. The angle was not scored, and the height and the barrier are unchecked. Three pairs that were found later, on Y₂O₃ and BaTiO₃, were missed by 0.4 to 0.6 J/m², and leave those figures nearly as they are. Only 16 of the listed crystals were compared, so the rest are unchecked, as are films of Sb, Bi and compounds.", "properties": {"work of adhesion": {"bar": "missed, with an error in a change of 0.73 J/m² where at most 0.45 was allowed, and 73% of signs right where 80% were needed", "least_change_taken_as_resolved": "0.8 J/m²"}}, "failed": {"a work of adhesion's change between two substrates": "an error in a change of 0.68 J/m², against a bar of 0.45 and 0.60 for predicting no change"}}, "warnings": ["The pair was screened for reactions by a potential with no spin, which can miss this metal's."], "work_of_adhesion_J_per_m2": 0.52, "work_to_part_J_per_m2": 0.52, "work_to_part_before_sides_relax_J_per_m2": 0.77, "work_to_part_by_PET_MAD_J_per_m2": 0.31, "given_back_as_sides_relax_J_per_m2": {"film": 0.12, "ceramic": 0.13}, "contact_angle_degrees": 142, "metal_surface_energy_J_per_m2": 2.47, "ceramic_surface_energy_mean_of_both_faces_J_per_m2": 0.75, "first_layer_above_highest_ceramic_atom_angstrom": 2.31, "first_layer_to_nearest_ceramic_atom": {"Ni–F": {"least_angstrom": 2.08, "mean_angstrom": 3.07, "film_atoms": 18, "film_atoms_near_the_least": 3, "near_means_within_angstrom": 0.35}, "Ni–Sr": {"least_angstrom": 3.0, "mean_angstrom": 3.49, "film_atoms": 18, "film_atoms_near_the_least": 7, "near_means_within_angstrom": 0.35}}, "in_the_top_angstrom_of_a_cell_of_the_bare_face": "2 F and 1 Sr", "area_angstrom2": 93.9, "film_principal_strains": [0.045, -0.0401], "angle_as_laid_between_film_shortest_in_plane_bond_and_face_shortest_repeat_degrees": 7.3, "k_mesh": [4, 2, 1], "electron_barrier_with_HSE06_edges_eV": 3.83, "ceramic_HSE06_gap_on_its_mesh_eV": 9.11, "barrier_range_over_the_middle_atoms_eV": 0.51, "barrier_definition": "The bulk's HSE06 conduction edge, lined up on the electrostatic potential at the slab's middle atoms, less the slab's r²SCAN+rVV10 Fermi level. The range is the span of those atoms' line-ups. That span is between single sites of a thin, relaxed slab, and isn't the mean's error. In 173 test designs the innermost atoms alone moved the mean by at most about 0.25 eV.", "bulk_HSE06_and_r2SCAN_edges_seconds_on_16_CPUs": 8, "structure_relaxed_by_PET_MAD": {"cell_angstrom": [[4.075, 5.763, 0.0], [-12.226, 5.763, 0.0], [0.0, 0.0, 27.907]], "elements": ["F", "F", "F", "F", "Sr", "Sr", "Sr", "Sr", "F", "F", "F", "F", "F", "F", "F", "F", "Sr", "Sr", "Sr", "Sr", "F", "F", "F", "F", "F", "F", "F", "F", "Sr", "Sr", "Sr", "Sr", "F", "F", "F", "F", "F", "F", "F", "F", "Sr", "Sr", "Sr", "Sr", "F", "F", "F", "F", "F", "F", "F", "F", "Sr", "Sr", "Sr", "Sr", "F", "F", "F", "F", "Ni", "Ni", "Ni", "Ni", "Ni", "Ni", "Ni", "Ni", "Ni", "Ni", "Ni", "Ni", "Ni", "Ni", "Ni", "Ni", "Ni", "Ni", "Ni", "Ni", "Ni", "Ni", "Ni", "Ni", "Ni", "Ni", "Ni", "Ni", "Ni", "Ni", "Ni", "Ni", "Ni", "Ni", "Ni", "Ni", "Ni", "Ni", "Ni", "Ni", "Ni", "Ni", "Ni", "Ni", "Ni", "Ni", "Ni", "Ni", "Ni", "Ni", "Ni", "Ni", "Ni", "Ni", "Ni", "Ni", "Ni", "Ni", "Ni", "Ni", "Ni", "Ni", "Ni", "Ni", "Ni", "Ni", "Ni", "Ni", "Ni", "Ni", "Ni", "Ni"], "positions_angstrom": [[-6.113, 10.173, 5.5], [-6.113, 4.409, 5.5], [2.038, 4.409, 5.5], [-2.037, 4.409, 5.5], [-8.151, 5.767, 5.627], [-4.076, 5.767, 5.627], [-0.001, 0.003, 5.627], [-0.001, 5.767, 5.627], [-6.112, 7.124, 5.502], [-2.037, 7.124, 5.502], [-10.187, 7.124, 5.502], [-2.037, 1.361, 5.502], [-8.151, 7.207, 7.546], [-4.076, 7.207, 7.546], [-0.001, 1.444, 7.546], [-0.001, 7.207, 7.546], [-6.116, 8.648, 7.472], [-6.116, 2.885, 7.472], [2.035, 2.885, 7.472], [-2.04, 2.885, 7.472], [-8.151, 10.085, 7.543], [-8.151, 4.322, 7.543], [-0.001, 4.322, 7.543], [-4.076, 4.322, 7.543], [-6.113, 10.086, 9.581], [-6.113, 4.322, 9.581], [2.038, 4.322, 9.581], [-2.038, 4.322, 9.581], [-8.151, 5.763, 9.581], [-4.075, 5.763, 9.581], [0.0, 0.0, 9.581], [0.0, 5.763, 9.581], [-6.113, 7.204, 9.581], [-2.038, 7.204, 9.581], [-10.188, 7.204, 9.581], [-2.038, 1.441, 9.581], [-8.078, 7.191, 11.647], [-4.07, 7.219, 11.764], [0.022, 1.449, 11.58], [-0.104, 7.195, 11.663], [-6.124, 8.677, 11.673], [-6.119, 2.93, 11.622], [2.058, 2.833, 11.62], [-2.042, 2.876, 11.642], [-8.213, 10.085, 11.667], [-8.168, 4.314, 11.589], [0.1, 4.302, 11.652], [-4.092, 4.33, 11.593], [-6.125, 10.147, 13.593], [-6.122, 4.422, 13.548], [2.083, 4.38, 14.236], [-2.048, 4.444, 13.508], [-8.189, 5.736, 13.603], [-4.086, 5.703, 13.643], [4.118, 5.824, 13.59], [0.032, 5.72, 13.602], [-6.211, 7.235, 14.147], [-1.907, 7.094, 14.282], [-10.165, 7.181, 13.591], [-2.04, 1.308, 13.505], [-1.58, 6.962, 16.255], [-0.151, 8.845, 16.489], [-2.693, 9.207, 16.463], [-5.157, 9.498, 16.472], [-7.632, 9.797, 16.474], [1.212, 10.742, 16.53], [-1.275, 11.056, 16.529], [-3.784, 11.403, 16.586], [-6.276, 11.725, 16.503], [-8.757, 12.04, 16.563], [0.962, 6.622, 16.505], [0.051, 13.017, 16.517], [-2.387, 13.286, 16.179], [-4.902, 13.627, 16.464], [-7.407, 13.956, 16.488], [2.344, 8.515, 16.48], [-6.057, 15.893, 16.22], [3.675, 10.442, 16.525], [-0.449, 6.161, 18.387], [0.959, 8.046, 18.451], [-1.544, 8.359, 18.4], [-4.032, 8.695, 18.442], [-6.522, 8.985, 18.398], [2.328, 9.956, 18.467], [-0.172, 10.284, 18.464], [-2.653, 10.593, 18.476], [-5.164, 10.92, 18.465], [-7.635, 11.23, 18.462], [-10.154, 11.554, 18.427], [1.18, 12.212, 18.427], [-1.35, 12.552, 18.399], [-3.803, 12.873, 18.43], [-6.284, 13.166, 18.445], [-8.777, 13.493, 18.457], [-4.968, 15.116, 18.373], [-7.405, 15.413, 18.415], [0.732, 5.319, 20.406], [2.091, 7.24, 20.406], [-0.4, 7.56, 20.406], [-2.89, 7.88, 20.406], [-5.381, 8.201, 20.406], [3.449, 9.161, 20.406], [0.959, 9.481, 20.406], [-1.532, 9.802, 20.406], [-4.022, 10.122, 20.406], [-6.513, 10.442, 20.406], [-9.003, 10.762, 20.406], [2.317, 11.402, 20.406], [-0.173, 11.723, 20.406], [-2.664, 12.043, 20.406], [-5.154, 12.363, 20.406], [-7.645, 12.683, 20.406], [-3.796, 14.284, 20.406], [-6.286, 14.604, 20.406], [-1.683, 7.027, 22.407], [-0.324, 8.948, 22.407], [-2.815, 9.268, 22.407], [-5.305, 9.588, 22.407], [-7.796, 9.908, 22.407], [1.034, 10.869, 22.407], [-1.456, 11.189, 22.407], [-3.947, 11.509, 22.407], [-6.437, 11.829, 22.407], [-8.928, 12.15, 22.407], [0.808, 6.706, 22.407], [-0.098, 13.11, 22.407], [-2.588, 13.43, 22.407], [-5.079, 13.75, 22.407], [-7.569, 14.071, 22.407], [2.166, 8.628, 22.407], [-6.211, 15.992, 22.407], [3.525, 10.549, 22.407]]}, "structure_relaxed_by_DFT": {"cell_angstrom": [[4.075, 5.763, 0.0], [-12.226, 5.763, 0.0], [0.0, 0.0, 27.907]], "elements": ["F", "F", "F", "F", "Sr", "Sr", "Sr", "Sr", "F", "F", "F", "F", "F", "F", "F", "F", "Sr", "Sr", "Sr", "Sr", "F", "F", "F", "F", "F", "F", "F", "F", "Sr", "Sr", "Sr", "Sr", "F", "F", "F", "F", "F", "F", "F", "F", "Sr", "Sr", "Sr", "Sr", "F", "F", "F", "F", "F", "F", "F", "F", "Sr", "Sr", "Sr", "Sr", "F", "F", "F", "F", "Ni", "Ni", "Ni", "Ni", "Ni", "Ni", "Ni", "Ni", "Ni", "Ni", "Ni", "Ni", "Ni", "Ni", "Ni", "Ni", "Ni", "Ni", "Ni", "Ni", "Ni", "Ni", "Ni", "Ni", "Ni", "Ni", "Ni", "Ni", "Ni", "Ni", "Ni", "Ni", "Ni", "Ni", "Ni", "Ni", "Ni", "Ni", "Ni", "Ni", "Ni", "Ni", "Ni", "Ni", "Ni", "Ni", "Ni", "Ni", "Ni", "Ni", "Ni", "Ni", "Ni", "Ni", "Ni", "Ni", "Ni", "Ni", "Ni", "Ni", "Ni", "Ni", "Ni", "Ni", "Ni", "Ni", "Ni", "Ni", "Ni", "Ni", "Ni", "Ni"], "positions_angstrom": [[-6.113, 10.173, 5.5], [-6.113, 4.409, 5.5], [2.038, 4.409, 5.5], [-2.037, 4.409, 5.5], [-8.151, 5.767, 5.627], [-4.076, 5.767, 5.627], [-0.001, 0.003, 5.627], [-0.001, 5.767, 5.627], [-6.112, 7.124, 5.502], [-2.037, 7.124, 5.502], [-10.187, 7.124, 5.502], [-2.037, 1.361, 5.502], [-8.151, 7.207, 7.546], [-4.076, 7.207, 7.546], [-0.001, 1.444, 7.546], [-0.001, 7.207, 7.546], [-6.116, 8.648, 7.472], [-6.116, 2.885, 7.472], [2.035, 2.885, 7.472], [-2.04, 2.885, 7.472], [-8.151, 10.085, 7.543], [-8.151, 4.322, 7.543], [-0.001, 4.322, 7.543], [-4.076, 4.322, 7.543], [-6.113, 10.086, 9.581], [-6.113, 4.322, 9.581], [2.038, 4.322, 9.581], [-2.038, 4.322, 9.581], [-8.151, 5.763, 9.581], [-4.075, 5.763, 9.581], [0.0, 0.0, 9.581], [0.0, 5.763, 9.581], [-6.113, 7.204, 9.581], [-2.038, 7.204, 9.581], [-10.188, 7.204, 9.581], [-2.038, 1.441, 9.581], [-8.085, 7.199, 11.626], [-4.08, 7.218, 11.718], [0.033, 1.456, 11.565], [-0.084, 7.203, 11.624], [-6.122, 8.669, 11.669], [-6.113, 2.913, 11.645], [2.06, 2.854, 11.644], [-2.035, 2.879, 11.622], [-8.199, 10.085, 11.634], [-8.166, 4.306, 11.575], [0.094, 4.305, 11.62], [-4.086, 4.322, 11.577], [-6.115, 10.155, 13.563], [-6.112, 4.479, 13.493], [2.078, 4.339, 14.083], [-2.038, 4.466, 13.453], [-8.187, 5.747, 13.567], [-4.063, 5.729, 13.595], [4.111, 5.81, 13.552], [0.036, 5.734, 13.556], [-6.234, 7.276, 14.108], [-1.923, 7.153, 14.113], [-10.171, 7.17, 13.581], [-2.031, 1.3, 13.447], [-1.617, 6.972, 16.2], [-0.188, 8.854, 16.456], [-2.714, 9.196, 16.432], [-5.188, 9.504, 16.43], [-7.665, 9.809, 16.448], [1.173, 10.754, 16.498], [-1.318, 11.068, 16.499], [-3.817, 11.407, 16.547], [-6.306, 11.728, 16.482], [-8.795, 12.046, 16.527], [0.928, 6.621, 16.478], [0.019, 13.022, 16.491], [-2.443, 13.306, 16.156], [-4.956, 13.646, 16.418], [-7.454, 13.967, 16.447], [2.3, 8.521, 16.443], [-6.098, 15.9, 16.16], [3.638, 10.452, 16.488], [-0.441, 6.145, 18.376], [0.95, 8.041, 18.432], [-1.547, 8.356, 18.387], [-4.036, 8.686, 18.421], [-6.526, 8.984, 18.378], [2.318, 9.957, 18.448], [-0.18, 10.283, 18.442], [-2.665, 10.596, 18.458], [-5.166, 10.92, 18.45], [-7.645, 11.232, 18.445], [-10.154, 11.551, 18.415], [1.181, 12.208, 18.408], [-1.348, 12.544, 18.396], [-3.807, 12.869, 18.392], [-6.296, 13.169, 18.429], [-8.79, 13.492, 18.438], [-4.964, 15.106, 18.361], [-7.412, 15.411, 18.391], [0.746, 5.305, 20.406], [2.105, 7.226, 20.406], [-0.386, 7.546, 20.406], [-2.876, 7.867, 20.406], [-5.367, 8.187, 20.406], [3.463, 9.147, 20.406], [0.973, 9.468, 20.406], [-1.518, 9.788, 20.406], [-4.008, 10.108, 20.406], [-6.499, 10.428, 20.406], [-8.989, 10.748, 20.406], [2.331, 11.389, 20.406], [-0.16, 11.709, 20.406], [-2.65, 12.029, 20.406], [-5.14, 12.349, 20.406], [-7.631, 12.669, 20.406], [-3.782, 14.27, 20.406], [-6.272, 14.59, 20.406], [-1.669, 7.013, 22.408], [-0.31, 8.934, 22.408], [-2.801, 9.254, 22.408], [-5.291, 9.574, 22.408], [-7.782, 9.894, 22.408], [1.048, 10.855, 22.408], [-1.442, 11.175, 22.408], [-3.933, 11.496, 22.408], [-6.423, 11.816, 22.408], [-8.914, 12.136, 22.408], [0.822, 6.693, 22.408], [-0.084, 13.096, 22.408], [-2.574, 13.417, 22.408], [-5.065, 13.737, 22.408], [-7.555, 14.057, 22.408], [2.18, 8.614, 22.408], [-6.197, 15.978, 22.408], [3.538, 10.535, 22.408]]}, "notes_on_the_results": {"warnings": ["The ceramic's top, from which the height is taken, is at its highest F, and 0.46 Å above the bare face's. Of the atoms in its outer 1 Å, 3 of 8 F have risen by 0.44 to 0.46 Å and 3 of 8 F have sunk by 0.15 to 0.19 Å. The rest have kept their heights within 0.1 Å."]}, "run_times": ["search of a film's placings with PET-MAD (132 atoms): 236 s on 16 vCPUs (AMD EPYC).", "r²SCAN+rVV10 relaxation of a slab (132 atoms): 1,189 s on 60 vCPUs (Intel Xeon).", "r²SCAN+rVV10 relaxation of a slab, 4 runs (60 to 72 atoms): 25 to 733 s each on 16 vCPUs (AMD EPYC, Intel Xeon).", "r²SCAN+rVV10 levels of a slab (132 atoms): 221 s on 60 vCPUs (Intel Xeon)."]}